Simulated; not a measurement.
{"film": "amorphous In–Ge oxide (In:Ge = 5:1)", "defect": "one H in an oxygen vacancy", "series": "Single H atoms in oxygen vacancies in amorphous In–Ge oxide (In:Ge = 5:1), from site to site", "method": "Plane-wave PAW DFT in our DFT code, at the one k-point (¼, ¼, ¼) and at the film's own fixed lattice. r²SCAN found the structures, with the middle of a smooth cutoff at 330 eV in the searches and then at 540 eV. HSE06, DD-PBE0 and HISS are single points at those structures, at 510 eV. DD-PBE0 has 1/ε∞ = 0.26 of exact exchange, by the film's calculated ε∞, and HISS is a double range-separated hybrid. An even number of electrons was relaxed without spin, and then tested for a lower magnetic state in r²SCAN, but in the hybrids only at saddles with a narrow gap. \"HSE06, relaxed\" is no single point, but has each structure converged again in HSE06. At each charge DFT relaxed starting structures about the site, and for a full shell that stayed there a learned potential proposed more. The lowest form at the site was taken, which needn't be the lowest in the cell. Where hops were searched, it then settled, step by step, into any lower minimum that it reaches with its electrons kept, either over less than 0.2 eV or, if that minimum is no hop away, by a way no higher than its lowest hop. Values are for the settled form unless they say otherwise. Only forms with the H on metal were searched, and a hydroxyl beside trapped electrons may lie lower, as one did by 1.1 eV in r²SCAN in a cell of amorphous SnO₂. Further electrons count as the defect's if a metal within 4.2 Å of the H has a good share of them, so their trap may be a new bond beside it. Some starts at −1 moved metals, an O or the H by 1 to 3 Å to make room for one, and how fast such a form arises is unknown. The learned potential followed up only the first round of those starts, and only where that gave a new or lower form. A formation energy has the Fermi level at the conduction edge, counts O from ½O₂ and H from ½H₂ at rest, and has Kumagai and Oba's correction for a charge's images. A level (q/q′) is the Fermi level at which those charges tie. Levels are counted from the same method's conduction edge in the perfect cell, with its atoms at rest, so a negative one is in the gap and a positive one in the band. That edge is at Γ, from a 2×2×2 mesh. Electrons that spread over more than a quarter of the atoms are the band's, and give no value. Atoms' shares and charges, lengths and harmonic wavenumbers are r²SCAN's. A free energy adds the ideal gas and three modes for each atom that comes or goes, and no other change in the film's vibrations or edges. To see whether the glass itself had relaxed, each full shell's form was undone, with any missing O put back in the best of up to 25 holes. A form one hop away wasn't, and may include such a gain. It's the end of one of the lowest few hops, and others may end lower. A metal counts as bonded to O and to H within 2.65 and 2.45 Å for In and 2.35 and 2.1 Å for Ge. A bond to O is broken or made if it passes that by 0.15 Å on both sides. Coordinates are in Å from the O, the vacant site, the H or the middle of two H.", "film's_making": "The film is modelled by 6 cubic and periodic cells of 155 atoms, with no surface and no hydrogen of their own. They're fully oxidised (In at +3, Ge at +4), so no cation dopes them, and they have no carriers. A learned potential cooled each from a melt, at 30 K/ps from 1,900 to 700 K, at no pressure. Its cations began mixed at random, and cells so small can't show whether they would separate. 1 more of this film's cells was dropped for beginning to crystallise. r²SCAN relaxed the cells to zero pressure, though a cube keeps a shear stress, mostly of 1 to 2 GPa, and aged them: it put a vacancy (neutral, and +2) or a proton at each O, or a hydride beside each metal atom, relaxed, undid that and relaxed again, and kept forms that were over 0.04 eV lower with no O–O or metal–metal bond. A wider search can still find lower ones. A sputtered or ALD film isn't made so, and its structure may differ.", "known_errors": "A random sample of defects was repeated, across some tens of amorphous oxides of In or Sn with various other cations. At the same structures, 34 r²SCAN levels differed in VASP by 0.03 eV, and 70 formation energies by 0.05 (root mean squares; 2 and 4% of the gap). From each method's conduction edge, 136 levels lay on average 0.53 eV higher in r²SCAN than in the RPA with G₀W₀'s edge, and 0.38 higher in HSE06 (20 and 14% of G₀W₀'s gap). DD-PBE0's and HISS's differed from the RPA's by 2 and 4% of it (root mean squares), though their gaps are 19 and 23% wider. None of those was a one-electron level, or that of a hydroxyl's own search. The following tests are of the same methods in amorphous In–Ga–Zn oxides, and not in this film. At 34 sites r²SCAN's search was repeated with twice the effort and another seed. Of their 60 forms, 49 kept their energy within 0.05 eV. Seven came out lower, by up to 0.4 eV (about 30% of r²SCAN's gap), and four higher, by up to 0.75. Forms in five compositions were relaxed again in cells eight times as large, in r²SCAN at the lower cutoff and with no new search. Some bare vacancies then gave their electrons to the band, and fell by 0.4 to 1.5 eV (30% of r²SCAN's gap or more), so the small cell can hold forms that a film wouldn't. They were all three neutral ones whose filled level lay within 0.3 eV of the conduction edge, three of 13 from there to 0.7, and seven of nine at +1 within 0.6, but none of 13 deeper forms. With electrons kept at the defect, 39 levels moved by 0.05 eV (root mean square; 4% of that gap), and 81 formation energies by 0.06, but 20 others, in which more than five atoms move over 0.5 Å, by 0.18 (15%). Those tests were made before starts that rearrange the film were added at −1. With about twice the starts, that form's energy then stayed within 0.05 eV at 11 of 16 sites, fell at two, by up to 0.7 eV (about half of r²SCAN's gap), and rose at three, by up to 0.5. In cells eight times as large, 20 forms with two electrons trapped beside one H were relaxed again too. Five of the nine whose filled level lay over r²SCAN's conduction edge or within 0.3 eV of it gave them to the band, but none of 11 deeper ones. With their electrons kept, their levels moved by 0.05 eV (root mean square; 3% of r²SCAN's gap).", "lab_check": "Nothing that this method gives for defects in this film has been checked against measurements. Against six measured amorphous oxides with Sn or Mg, HSE06's gaps were on average 31% too narrow, and HISS's and DD-PBE0's 12 and 15% off (root mean squares). What follows is of the same method in oxides of In, Ga and Zn alone. We found no measured thermodynamic level or formation energy of this defect in an amorphous film, so those and their trends with composition are unchecked. In crystalline ZnO, r²SCAN makes H on an O site a shallow donor, as is observed. Five of hydrogen's harmonic wavenumbers in crystalline ZnO and In₂O₃ were 5.3% from measured ones in r²SCAN (root mean square, with the stretches' anharmonicity taken out), which just misses our bar of 5%. This defect's two were 8% low and 5% high. HSE06's gap of amorphous InGaZnO₄ is 21% under measured ones, and DD-PBE0's and HISS's are 8 to 9% over.", "cell": {"atoms": "In50 Ge10 O95", "side_Å": 12.77, "film's_density_g/cm³": 6.45}, "site": "cell 5, site 82 (In4), an O that was chosen at random, apart from its cell's others", "that_O_in_the_perfect_film": {"its_metals_(and_how_many_O_each_has)": "In at 2.09 Å (6 O), In at 2.16 Å (6 O), In at 2.19 Å (5 O), In at 2.39 Å (6 O)", "Bader_charge_e": -1.28, "electron's_potential_energy_over_the_mean_at_O_eV": 0.15, "atoms_within_3.5_Å_xyz": "O 0.00 0.00 0.00; In 1.88 -0.56 -0.72; In -1.30 -0.17 -1.72; In -0.11 1.98 0.93; In -0.68 -0.93 2.09; O -2.51 -0.84 1.08; O 0.57 -1.11 -2.58; O -0.15 0.96 2.70; O -2.00 2.12 0.13; O 2.53 -0.53 1.46; O 1.52 -2.58 -0.04; O -0.67 1.75 -2.39; O 1.24 2.95 -0.29; O -1.75 -2.38 -1.48; O -0.90 -2.98 1.59"}, "cell's_gap_eV": {"r²SCAN": 1.22, "HSE06": 2.17, "DD-PBE0": 2.96, "HISS": 3.09, "HSE06, relaxed": 2.23}, "calculated_static_permittivity_in_the_correction": 15.0, "charges": [{"charge": "+1", "starting_structures": "28", "hydrogen_is": "H on metal", "hydrogen": [{"nearest_O_Å": 2.646, "its_metals": "In at 1.85 Å (5 O), In at 2.13 Å (4 O), In at 2.27 Å (6 O)", "Bader_charge_e": -0.48}], "from_the_chosen_site_Å": 0.53, "film's_change": {"furthest_move": "O by 1.07 Å", "move_over_0.5_Å": "7 O and 3 In", "bonds_broken": "3 In–O and 1 Ge–O", "bonds_made": "6 In–O and 1 Ge–O"}, "atoms_within_3.5_Å_xyz": "H 0.00 0.00 0.00; In 1.54 -0.88 -0.52; In -0.32 1.68 1.28; In -1.67 -0.48 -1.47; O 0.17 -1.40 -2.24; O -2.09 1.65 0.22; O -2.28 -1.15 1.02; O 0.89 2.67 -0.07; O -0.92 1.35 -2.32; O 2.19 -0.90 1.68; O -0.32 0.45 2.87; O 1.04 -2.82 0.25; O 2.58 0.64 -1.59; In -0.88 -1.48 2.57; In 1.11 2.18 -2.11", "H's_wavenumbers_cm⁻¹": [1472, 800, 656], "formation_energy_eV": {"r²SCAN": 2.75, "HSE06": 2.61, "DD-PBE0": 2.96, "HISS": 3.12, "HSE06, relaxed": 2.63}, "of_which_the_images'_correction_in_r²SCAN_eV": 0.09, "a_lower_form_one_hop_away": {"hop": "from H on metal to a hydroxyl", "barrier_in_r²SCAN_eV": 1.33, "formation_energy_eV": {"r²SCAN": 2.65, "HSE06": 2.6, "DD-PBE0": 2.99, "HISS": 3.53, "HSE06, relaxed": 2.65}}, "to_add_for_a_free_energy_eV": {"note": "Those two gases can't be in equilibrium together. In H₂, water sets a far lower potential for O, which wasn't calculated."}}, {"charge": "0", "starting_structures": "8, of which 7 gave electrons to the conduction band", "hydrogen_is": "H on metal", "hydrogen": [{"nearest_O_Å": 2.603, "its_metals": "In at 1.87 Å (5 O), In at 2.15 Å (3 O), In at 2.18 Å (5 O)", "Bader_charge_e": -0.47}], "trapped_electrons": {"of_the_highest_filled_level": "In with 3 O has 26% (and gains 0.48 e), In with 4 O has 13% (and gains 0.24 e)", "closest_of_those_metals": "In–In at 3.34 Å, against 3.19 in the perfect film"}, "from_the_chosen_site_Å": 0.42, "film's_change": {"furthest_move": "O by 2.08 Å", "move_over_0.5_Å": "2 O and 2 In", "bonds_broken": "6 In–O", "bonds_made": "4 In–O and 1 Ge–O"}, "trapped_electrons'_Kohn–Sham_level_eV": {"r²SCAN": -0.24, "HSE06": -0.73, "DD-PBE0": -1.47, "HISS": -1.31, "HSE06, relaxed": -0.7}, "formation_energy_eV": {"r²SCAN": 5.24, "HSE06": 5.08, "DD-PBE0": 5.12, "HISS": 5.6, "HSE06, relaxed": 5.06}}, {"charge": "−1", "starting_structures": "105, of which 82 gave electrons to the conduction band and 1 trapped their charge elsewhere in the film", "hydrogen_is": "H on metal", "hydrogen": [{"nearest_O_Å": 2.518, "its_metals": "In at 1.85 Å (5 O), In at 2.01 Å (5 O), In at 2.40 Å (3 O)", "Bader_charge_e": -0.47}], "trapped_electrons": {"of_the_highest_filled_level": "In with 3 O has 22% (and gains 0.67 e), In with 4 O has 17% (and gains 0.49 e)", "closest_of_those_metals": "In–In at 2.87 Å, against 3.19 in the perfect film"}, "from_the_chosen_site_Å": 0.57, "film's_change": {"furthest_move": "O by 2.11 Å", "move_over_0.5_Å": "3 O and 1 In", "bonds_broken": "4 In–O", "bonds_made": "4 In–O and 1 Ge–O"}, "atoms_within_3.5_Å_xyz": "H 0.00 0.00 0.00; In 1.70 -0.67 -0.27; In -1.53 -0.31 -1.27; In -0.20 1.65 1.74; O 0.35 -1.29 -2.13; O -0.84 1.58 -1.99; O -1.98 1.93 0.63; O 1.01 2.67 0.32; O -2.39 -0.93 1.39; O 1.25 -2.64 0.51; In -0.78 -0.97 2.76; O 2.40 -0.57 1.91; O 2.83 0.88 -1.14; In 1.24 2.37 -1.75; O -1.92 -2.53 -0.98", "H's_wavenumbers_cm⁻¹": [1362, 1012, 612], "trapped_electrons'_Kohn–Sham_level_eV": {"r²SCAN": -0.26, "HSE06": -0.81, "DD-PBE0": -1.54, "HISS": -1.34}, "formation_energy_eV": {"r²SCAN": 5.33, "HSE06": 4.95, "DD-PBE0": 4.65, "HISS": 5.14}, "of_which_the_images'_correction_in_r²SCAN_eV": 0.07, "to_add_for_a_free_energy_eV": {"note": "Those two gases can't be in equilibrium together. In H₂, water sets a far lower potential for O, which wasn't calculated."}}], "level_(+1/−1)_from_the_conduction_edge_eV": {"r²SCAN": 1.29, "HSE06": 1.17, "DD-PBE0": 0.85, "HISS": 1.01}, "that_level_with_the_lower_forms_one_hop_away_eV": {"r²SCAN": 1.34, "HSE06": 1.17, "DD-PBE0": 0.83, "HISS": 0.8}, "stable_charge_at_the_conduction_edge,_before_any_hop": {"r²SCAN": "+1", "HSE06": "+1", "DD-PBE0": "+1", "HISS": "+1"}, "those_methods_agree_on_it": true, "formation_energy_of_this_site's_vacancy_with_no_H,_before_any_settling_elsewhere,_by_charge_eV": {"+2": {"r²SCAN": 2.72, "HSE06": 2.83, "DD-PBE0": 3.54, "HISS": 4.02, "HSE06, relaxed": 2.84}, "0": {"r²SCAN": 3.59, "HSE06": 3.4, "DD-PBE0": 3.47, "HISS": 4.01, "HSE06, relaxed": 3.35}}, "energy_of_filling_it_from_H₂,_for_each_H,_with_electrons_at_the_conduction_edge_eV": {"from charge 0 to +1": {"r²SCAN": -0.85, "HSE06": -0.79, "DD-PBE0": -0.51, "HISS": -0.89, "HSE06, relaxed": -0.72}, "from charge +2 to +1": {"r²SCAN": 0.03, "HSE06": -0.21, "DD-PBE0": -0.58, "HISS": -0.9, "HSE06, relaxed": -0.21}}, "notes": ["At charge +1, the film doesn't go back once the defect is undone, but in r²SCAN stays 0.16 eV over where it began.", "At charge 0, in r²SCAN, the highest filled level lies over the conduction edge or within 0.6 eV of it, so in a larger cell the band may take its electrons.", "At charge −1, in r²SCAN, the highest filled level lies over the conduction edge or within 0.3 eV of it, so in a larger cell the band may take its electrons.", "At charge −1, relaxing in HSE06 led to another structure, with a move of 0.6 Å, so that has no value.", "At charge −1, the film doesn't go back once the defect is undone, but in r²SCAN stays 1.05 eV over where it began."], "note_on_the_runs": "A run of rough relaxations has up to four, with the time of all and the steps of the longest.", "run_times": ["rough r²SCAN relaxations of a search, in our DFT code, 75 runs (155 atoms): 59 to 2,075 s each on 4 vCPUs (AMD EPYC, AMD EPYC 9755, Intel Xeon).", "relaxations with a learned potential, and not DFT, 2 runs (155 atoms): 6 to 8 s each on one shared H100.", "r²SCAN relaxation and single point, in our DFT code, 7 runs (155 atoms): 187 to 501 s each on 8 vCPUs (AMD EPYC, AMD EPYC 9755, Intel Xeon).", "single points in HSE06, DD-PBE0, HISS, with the search for lower states, in our DFT code, 5 runs (155 atoms): 37 to 130 s each on one H100.", "HSE06 relaxation and single point, in our DFT code, 5 runs (155 atoms): 21 to 58 s each on one H100.", "r²SCAN force constants by finite differences, in our DFT code, 3 runs (155 atoms): 215 to 286 s each on 8 vCPUs (AMD EPYC 9755, Intel Xeon).", "the molecule O₂ in each method, in our DFT code (2 atoms): 46 s on one H200.", "the molecule H₂ in each method, in our DFT code (2 atoms): 46 s on one H200.", "single points in r²SCAN, HSE06, DD-PBE0, HISS, with the search for lower states, in our DFT code (155 atoms): 113 s on one H100.", "single points in HSE06, with the search for lower states, in our DFT code (155 atoms): 34 s on one H100."]}